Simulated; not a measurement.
{"formula": "Y4ZnAl12", "space_group": "Im-3m", "property": "electric field gradients and quadrupole couplings", "method": {"name": "r²SCAN", "program": "dft", "known_error": "In our tests on 74 crystals, 83 quadrupole couplings of various elements lay typically 10% from the measured ones, and within 25% four times in five, though small ones can be far off."}, "notes": ["The gradients are for atoms at rest. Vzz is the tensor's principal value of largest size. A coupling is the size of eQVzz/h, for the isotope's tabulated quadrupole moment Q (Stone, IAEA, INDC(NDS)-0833, 2021). A site's number counts its element's sites in the structure's order."], "caution": "Some of these results are doubtful; see the notes after them.", "structure": {"cell": {"a": 8.669}, "sites": [["Y", "8c", 0.25, 0.25, 0.25], ["Zn", "2a", 0, 0, 0], ["Al", "12d", 0.25, 0, 0.5], ["Al", "12e", 0.3041, 0, 0]], "relaxed_in": "r²SCAN", "starting_structure": "a calculated one from the Alexandria database"}, "values": {"sites": {"Y": {"Vzz_1e21_V_per_m2": 5.15, "asymmetry": 0.0}, "Zn": {"Vzz_1e21_V_per_m2": 0.0}, "Al1": {"Vzz_1e21_V_per_m2": 1.49, "asymmetry": 0.0, "Vzz_axis": "along ⟨100⟩", "isotope": "27Al", "quadrupole_coupling_size_MHz": 5.3, "highest_NQR_line_MHz": 1.59}, "Al2": {"Vzz_1e21_V_per_m2": 1.63, "asymmetry": 0.0, "Vzz_axis": "along ⟨100⟩ (towards a neighbouring Zn)", "isotope": "27Al", "quadrupole_coupling_size_MHz": 5.79, "highest_NQR_line_MHz": 1.74}}}, "ground_state": {"method": "r²SCAN", "program": "dft", "energy_above_hull_meV_per_atom": 56, "magnetic_order": "none"}, "notes_on_the_results": {"notes": ["By Löwdin's projections, Al1's p orbital along the axis of Vzz holds 0.64 electrons, and the two across it 0.76 each on average; Al2's p orbital along the axis of Vzz holds 0.76 electrons, and the two across it 0.77 each on average. These counts move charge from anions to cations, so they compare only between sites with like neighbours, and to about 0.03 electron. In our tests an imbalance of under 0.2 electron followed the gradient poorly.", "At Y, a coarser mesh of k-points may change the gradient by up to a quarter, or by 0.04 × 10²¹ V/m² where it is small."]}, "run_times": {"this_property": ["r²SCAN single point with electric field gradients (17 atoms, 9×9×9 k-mesh): 6 s on 16 vCPUs (AMD EPYC).", "r²SCAN single point with electric field gradients (17 atoms, 7×7×7 k-mesh): 7 s on 4 vCPUs (AMD EPYC).", "r²SCAN single point (17 atoms, 7×7×7 k-mesh): 11 s on 4 vCPUs (AMD EPYC).", "Together these used 2.8 vCPU-minutes."]}}